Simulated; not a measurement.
{"material": "Ga0.75Sc0.25N with Al on 33.3% of the cation sites, stress-free", "wanted": "its permittivity, stiffness and piezoelectric constants", "series": ["Ga0.75Sc0.25N with n Al on cation sites, in a cell of 48 formula units, stress-free: the number n changes"], "method": "Plane-wave PAW DFT in our DFT code, at 0 K, in a neutral periodic cell of 48 formula units, Ga20Al16Sc12N48, with a smooth cutoff centred at 570 eV (510 in HSE06). Structures were searched with the learned potential PET-MAD, and relaxed on the forces of r²SCAN+rVV10. The cations are in one fixed quasi-random arrangement. The cell's a and c are relaxed, and it keeps its hexagonal shape. Values in r²SCAN, PBEsol, LDA and HSE06 are each relaxed again in that functional, on its own lattice. Gaps are between the last filled and the first empty level on four k-points that include Γ, after a search for lower electronic states. Optical permittivities and Born charges are by perturbation theory, on k-points that our DFT code refines. The ions' harmonic response, the stiffness and the Berry phases are by finite differences on a shifted 2×2×2 k-mesh, and in HSE06 on those four points.", "definitions": "Permittivities are relative and at fixed strain, stiffnesses are at fixed field, and piezoelectric constants are the proper ones. All are those of one domain, with no part from moving walls, hopping defects or a change of phase. Axis 3 is c, from a cation to the anion that it bonds along c, and the tensors are averaged about it. d33f = e33/C33 and e31f = e31 − e33·C13/C33 are a clamped film's, kt² = e33²/(e33² + ε₀·ε33·C33), and the sound speed is the longitudinal one at open circuit. The effective polar frequency is that at which one vibration with all the Born charges' strength would give the ions' part of the permittivity. The shifts are means along axis 3, for a field or a strain along it, and linearity is tested only there. Coordinations are Hoppe's effective ones.", "known_errors": ["Mean errors of r²SCAN+rVV10 against measurements at room temperature, with marks that were set beforehand: undoped wurtzites' stiffness, 5% on 15 values (mark 10%); undoped wurtzites' piezoelectric constants, 17% on 6 values (mark 20%); undoped wurtzites' static permittivity, 8% on 5 values (mark 15%); d33 in wurtzite alloys other than AlScN, 57% on 4 values (mark 30%), which misses; their gain in d33, 37% on 6 changes with doping (mark 50%); wurtzites' optical permittivity, 12% on 11 values (mark 10%) and 37% on 5 changes with doping (mark 50%), which misses.", "For GaN alone, the sizes were off by these amounts: static permittivity +0 to +1% (2 values); stiffness −2 to +5% (5 values); optical permittivity +1% (1 value).", "Most alloys' measured values are films' or resonators', and laboratories differ by up to about half, so that error may not all be the method's. Strained films, GaN's piezoelectric constants and hosts other than AlN, GaN and ZnO weren't checked against measurements.", "Against denser k-meshes, in three alloys, the semilocal permittivities, stiffnesses and e33 moved by 0.2% at most, and the shears' e by under 2%.", "In 8 polar cells VASP, along our DFT code's patterns of shifts, differed on average by 12.6% in the ions' part of ε33, 1.2% in e33 and 0.3% in C33.", "In 12 nitride alloys, the standard deviation between two or three quasi-random arrangements was 0 to 8% in e33, 1 to 12% in d33f and 0 to 5% in ε33."], "phases": {"wurtzite": {"static_permittivity_33": {"r²SCAN+rVV10": 12.33, "r²SCAN": 12.37, "PBEsol": 13.08, "LDA": 12.77, "HSE06": 12.07}, "static_permittivity_11": {"r²SCAN+rVV10": 9.78, "r²SCAN": 9.83, "PBEsol": 10.35, "LDA": 10.09, "HSE06": 9.53}, "optical_permittivity_33": {"r²SCAN+rVV10": 5.45, "r²SCAN": 5.43, "PBEsol": 5.94, "LDA": 5.84, "HSE06": 5.15}, "optical_permittivity_11": {"r²SCAN+rVV10": 5.26, "r²SCAN": 5.25, "PBEsol": 5.71, "LDA": 5.63, "HSE06": 4.98}, "e33_C_per_m2": {"r²SCAN+rVV10": 1.83, "r²SCAN": 1.75, "PBEsol": 1.85, "LDA": 1.96, "HSE06": 1.8}, "e31_C_per_m2": {"r²SCAN+rVV10": -0.6, "r²SCAN": -0.57, "PBEsol": -0.61, "LDA": -0.64, "HSE06": -0.58}, "e15_C_per_m2": {"r²SCAN+rVV10": -0.28, "r²SCAN": -0.26, "PBEsol": -0.28, "LDA": -0.3, "HSE06": -0.26}, "d33_pm_per_V": {"r²SCAN+rVV10": 11.0, "r²SCAN": 10.2, "PBEsol": 12.1, "LDA": 12.5, "HSE06": 10.6}, "d31_pm_per_V": {"r²SCAN+rVV10": -4.2, "r²SCAN": -4.0, "PBEsol": -4.7, "LDA": -4.9, "HSE06": -4.1}, "d15_pm_per_V": {"r²SCAN+rVV10": -3.1, "r²SCAN": -2.8, "PBEsol": -3.3, "LDA": -3.5, "HSE06": -2.8}, "d33f_pm_per_V": {"r²SCAN+rVV10": 6.97, "r²SCAN": 6.63, "PBEsol": 7.54, "LDA": 7.65, "HSE06": 6.83}, "e31f_C_per_m2": {"r²SCAN+rVV10": -1.47, "r²SCAN": -1.37, "PBEsol": -1.51, "LDA": -1.63, "HSE06": -1.42}, "thickness_coupling_kt2_percent": {"r²SCAN+rVV10": 10.5, "r²SCAN": 9.6, "PBEsol": 10.8, "LDA": 11.7, "HSE06": 10.3}, "C33_GPa": {"r²SCAN+rVV10": 263, "r²SCAN": 264, "PBEsol": 246, "LDA": 256, "HSE06": 264}, "C11_GPa": {"r²SCAN+rVV10": 315, "r²SCAN": 313, "PBEsol": 297, "LDA": 313, "HSE06": 319}, "C12_GPa": {"r²SCAN+rVV10": 146, "r²SCAN": 142, "PBEsol": 141, "LDA": 151, "HSE06": 143}, "C13_GPa": {"r²SCAN+rVV10": 124, "r²SCAN": 120, "PBEsol": 120, "LDA": 129, "HSE06": 122}, "C44_GPa": {"r²SCAN+rVV10": 90, "r²SCAN": 91, "PBEsol": 84, "LDA": 87, "HSE06": 93}, "sound_speed_along_c_km_per_s": {"r²SCAN+rVV10": 8.08, "r²SCAN": 8.07, "PBEsol": 7.82, "LDA": 7.93, "HSE06": 8.1}, "gap_eV": {"r²SCAN+rVV10": 3.49, "r²SCAN": 3.5, "PBEsol": 2.97, "LDA": 3.18, "HSE06": 4.27}, "lattice_constants_A": {"r²SCAN+rVV10": [3.246, 5.109], "r²SCAN": [3.251, 5.122], "PBEsol": [3.249, 5.111], "LDA": [3.221, 5.063], "HSE06": [3.249, 5.113]}, "what_explains_them_in_r²SCAN+rVV10": {"c_over_a": 1.574, "mean_u": 0.3866, "least_and_most_buckling_of_a_column_A": [0.42, 0.66], "volume_per_cation_site_A3": 23.31, "density_g_per_cm3": 4.51, "by_element": {"Ga": {"coordination": 4.0, "bond_A": 1.955, "bader_charge_e": 1.64, "born_charge_11_33_e": [2.65, 2.76], "shift_against_N_pm_per_MV_per_cm": 0.27, "shift_against_N_pm_per_percent_of_strain": 0.91}, "Al": {"coordination": 4.0, "bond_A": 1.903, "bader_charge_e": 2.49, "born_charge_11_33_e": [2.65, 2.75], "shift_against_N_pm_per_MV_per_cm": 0.24, "shift_against_N_pm_per_percent_of_strain": 0.83}, "Sc": {"coordination": 4.0, "bond_A": 2.075, "bader_charge_e": 1.89, "born_charge_11_33_e": [3.0, 3.3], "shift_against_N_pm_per_MV_per_cm": 0.43, "shift_against_N_pm_per_percent_of_strain": 2.37}, "N": {"coordination": 3.9, "bond_A": 1.956, "bader_charge_e": -1.99, "born_charge_11_33_e": [-2.74, -2.89]}}, "largest_shear_stress_that_the_held_shape_leaves_GPa": 0.6, "effective_polar_frequency_11_33_per_cm": [579, 495], "ions'_part_of_the_permittivity_33": {"linear": 6.89, "between fields of ±1 MV/cm": 6.89}, "with_the_ions_clamped": {"e33_C_per_m2": -0.73, "C33_GPa": 387}, "ions'_part_of_e33_C_per_m2": {"linear": 2.56, "between strains of ±0.5%": 2.56}}}}, "changes": {"from": "GaN with Sc on 25% of the cation sites, stress-free", "the wurtzite phase's static permittivity along c": {"r²SCAN+rVV10": -0.17, "r²SCAN": -0.2, "PBEsol": -0.13, "LDA": -0.05, "HSE06": -0.06, "methods_agree_on_the_sign": "too close to tell"}, "the wurtzite phase's e33, in C/m²": {"r²SCAN+rVV10": 0.31, "r²SCAN": 0.32, "PBEsol": 0.37, "LDA": 0.38, "HSE06": 0.35, "methods_agree_on_the_sign": "yes"}, "the wurtzite phase's d33 with its plane clamped, in pm/V": {"r²SCAN+rVV10": 1.33, "r²SCAN": 1.33, "PBEsol": 1.76, "LDA": 1.78, "HSE06": 1.5, "methods_agree_on_the_sign": "yes"}, "the wurtzite phase's thickness coupling kt², in %": {"r²SCAN+rVV10": 3.3, "r²SCAN": 3.2, "PBEsol": 4.0, "LDA": 4.2, "HSE06": 3.6, "methods_agree_on_the_sign": "yes"}, "the wurtzite phase's C33, in GPa": {"r²SCAN+rVV10": -6, "r²SCAN": -6, "PBEsol": -10, "LDA": -13, "HSE06": -9, "methods_agree_on_the_sign": "yes"}}, "r²SCAN+rVV10_structure_of_the_wurtzite_phase": {"cell_A": [[9.738, 0.0, 0.0], [0.0, 11.244, 0.0], [0.0, 0.0, 10.217]], "fractional_positions": {"Ga": "0.9974 0.0062 0.0020; 0.9979 0.1652 0.2519; 0.1609 0.4137 0.2491; 0.9926 0.0022 0.5020; 0.9944 0.1712 0.7521; 0.9982 0.4981 0.9980; 0.1577 0.9172 0.2552; 0.9942 0.4980 0.5048; 0.1560 0.7509 0.5060; 0.1599 0.9188 0.7493; 0.3299 0.1731 0.2607; 0.5051 0.4103 0.2564; 0.3328 0.4955 0.0038; 0.5032 0.7481 0.9979; 0.5111 0.7517 0.5046; 0.5058 0.9153 0.7468; 0.6708 0.1606 0.2571; 0.8371 0.7482 0.0022; 0.6766 0.5008 0.5064; 0.8378 0.9140 0.7482", "Al": "0.1622 0.2520 0.9996; 0.1552 0.2532 0.5025; 0.1582 0.4168 0.7513; 0.0006 0.6703 0.2543; 0.9903 0.6634 0.7479; 0.5091 0.2468 0.5022; 0.5085 0.9199 0.2571; 0.8344 0.2494 0.9971; 0.6742 0.9982 0.5027; 0.8329 0.2492 0.5051; 0.6749 0.1659 0.7465; 0.8367 0.4169 0.7535; 0.6671 0.5009 0.9961; 0.8362 0.9171 0.2554; 0.8343 0.7505 0.5022; 0.6778 0.6695 0.7532", "Sc": "0.1558 0.7499 0.9928; 0.3305 0.0023 0.0081; 0.5032 0.2534 0.9988; 0.3336 0.9967 0.4832; 0.3278 0.1657 0.7366; 0.5051 0.4178 0.7396; 0.3320 0.6718 0.2463; 0.3285 0.4944 0.4882; 0.3332 0.6677 0.7419; 0.6733 0.9979 0.9957; 0.8353 0.4135 0.2442; 0.6693 0.6697 0.2439", "N": "0.9948 0.0009 0.1944; 0.1632 0.2481 0.1874; 0.9956 0.1692 0.4442; 0.1485 0.4088 0.4380; 0.9975 0.0058 0.6919; 0.1501 0.2597 0.6863; 0.9986 0.1734 0.9442; 0.1643 0.4133 0.9401; 0.0082 0.5118 0.1887; 0.1541 0.7549 0.1957; 0.9931 0.6648 0.4415; 0.1494 0.9128 0.4440; 0.9974 0.5001 0.6975; 0.1474 0.7515 0.6993; 0.9861 0.6569 0.9308; 0.1575 0.9255 0.9393; 0.3367 0.0009 0.2210; 0.5023 0.2438 0.2042; 0.3300 0.1845 0.4564; 0.5158 0.4090 0.4514; 0.3329 0.9862 0.6882; 0.5149 0.2406 0.6875; 0.3218 0.1749 0.9412; 0.5038 0.4276 0.9416; 0.3347 0.4882 0.2018; 0.5009 0.7666 0.1882; 0.3333 0.6782 0.4548; 0.5202 0.9143 0.4412; 0.3179 0.4916 0.6893; 0.5197 0.7494 0.6946; 0.3372 0.6615 0.9505; 0.4986 0.9105 0.9366; 0.6713 0.9952 0.2008; 0.8322 0.2386 0.1827; 0.6721 0.1625 0.4496; 0.8331 0.4096 0.4477; 0.6732 0.0027 0.6909; 0.8302 0.2550 0.6910; 0.6798 0.1713 0.9307; 0.8294 0.4129 0.9438; 0.6587 0.4954 0.1810; 0.8477 0.7581 0.1936; 0.6751 0.6657 0.4466; 0.8313 0.9131 0.4427; 0.6853 0.5092 0.6979; 0.8352 0.7488 0.6881; 0.6712 0.6645 0.9432; 0.8461 0.9097 0.9378"}}, "run_times": ["one phase's search with PET-MAD, and its r²SCAN+rVV10 relaxations in our DFT code, 2 runs (96 atoms): 120 to 197 s each on 8 vCPUs (AMD EPYC).", "r²SCAN+rVV10 relaxations and responses to fields and strains, for 1 phase, in our DFT code (96 atoms): 92 s on one H200.", "the phases relaxed again in r²SCAN, in our DFT code, with steps from PET-MAD (96 atoms): 67 s on 8 vCPUs (AMD EPYC).", "r²SCAN relaxations and responses to fields and strains, for 1 phase, in our DFT code (96 atoms): 64 s on one H200.", "the phases relaxed again in PBEsol, in our DFT code, with steps from PET-MAD (96 atoms): 48 s on 8 vCPUs (AMD EPYC).", "PBEsol relaxations and responses to fields and strains, for 1 phase, in our DFT code (96 atoms): 56 s on one H200.", "the phases relaxed again in LDA, in our DFT code, with steps from PET-MAD (96 atoms): 71 s on 8 vCPUs (AMD EPYC).", "LDA relaxations and responses to fields and strains, for 1 phase, in our DFT code (96 atoms): 49 s on one H200.", "HSE06 relaxations and responses to fields and strains, for 1 phase, in our DFT code (96 atoms): 185 s on one H200."]}